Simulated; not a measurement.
{"formula": "NiPt7Cu4", "space_group": "P-3m1", "property": "plasma frequency and Fermi velocity", "method": {"name": "r²SCAN", "program": "The DFT code and BoltzTraP2 26.3.1", "known_error": "In our tests on 28 metals, its plasma frequencies missed the measured ones by 13% in the median and were mostly too high, most of all in the magnets Fe and FeSn, at 1.7 and 2.6 times the measured."}, "notes": ["BoltzTraP2 interpolated the bands from 843 irreducible k-points. The sums over the Fermi surface are at 300 K, without spin–orbit coupling. The plasma frequency is Drude's, unscreened. All electrons are taken to have one mean free path λ, which isn't calculated. Correlations that make electrons heavier are left out.", "These are the figures of the magnetic order that is given, and can change much with that order.", "The remaining notes are on the crystal's structure and ground state.", "r²SCAN can give a metal moments that are too large, or that the real one lacks, and can choose the wrong order."], "caution": "The crystal's structure or ground state is in some doubt; see the notes after the results.", "values": {"plasma_frequency_eV": 6.63, "rms_fermi_velocity_1e5_m_per_s": 6.36, "resistivity_times_mean_free_path_1e-16_ohm_m2": 7.97, "lowest_plasma_frequency_eV": 3.79, "highest_plasma_frequency_eV": 7.67, "resistivity_times_mean_free_path_along_best_axis_1e-16_ohm_m2": 6.03, "resistivity_times_mean_free_path_along_worst_axis_1e-16_ohm_m2": 22.3, "spin_polarisation_of_current_percent": 4}, "structure": {"cell": {"a": 2.721, "c": 25.979}, "sites": [["Ni", "1a", 0, 0, 0], ["Pt", "1b", 0, 0, 0.5], ["Pt", "2c", 0, 0, 0.2432], ["Pt", "2d", "1/3", "2/3", 0.0799], ["Pt", "2d", "1/3", "2/3", 0.3369], ["Cu", "2d", "1/3", "2/3", 0.5819], ["Cu", "2d", "1/3", "2/3", 0.8376]], "relaxed_in": "r²SCAN", "starting_structure": "a calculated one from the Alexandria database"}, "ground_state": {"method": "r²SCAN", "program": "dft", "energy_above_hull_meV_per_atom": 23, "magnetic_order": "ferromagnetic", "kind_of_order_is_decided_in_this_method": false}, "notes_on_the_results": {"notes": ["The plasma frequency is 7.67 eV in the ab plane and 3.79 along c, with a root mean square of 6.63.", "The resistivity times λ is 6.03 × 10⁻¹⁶ Ω m² in the ab plane and 22.3 along c, with a harmonic mean of 7.97.", "The mean plasma frequency is 4.78 eV for the majority spin and 4.60 eV for the minority spin, which add in squares. In these sums the two spins have 0.28 and 0.30 states per eV and atom, with root-mean-square velocities of 6.63 and 6.11 × 10⁵ m/s. With one relaxation time, the current's spin polarisation is 4%, in favour of the majority spin.", "The remaining notes are on the crystal's structure and ground state.", "The magnetic order is undecided, since the lowest states are too close to rank with confidence."]}, "run_times": {"this_property": ["r²SCAN single point with band energies, 13 runs (12 atoms, 648 k-points, spin-polarised): from 19 s (bands at 61 k-points) to 58 s (bands at 160 k-points) on 16 vCPUs, summing to 7.2 min.", "BoltzTraP2, band interpolation and Boltzmann transport, 4 runs (12 atoms, 42 bands): from 33 s (122 irreducible k-points) to 41 s (61 irreducible k-points) on 4 vCPUs (Intel Xeon), summing to 2.5 min.", "Together these used 2.1 vCPU-hours."]}}